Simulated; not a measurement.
{"formula": "Pt12Ga3Ge", "space_group": "P4/mmm", "property": "electric field gradients and quadrupole couplings", "method": {"name": "r²SCAN", "program": "dft", "known_error": "These runs use's own PAW data, which differ from the ground state's."}, "notes": ["The gradients are for atoms at rest. Vzz is the tensor's principal value of largest size. A coupling is the size of eQVzz/h, for the isotope's tabulated quadrupole moment Q (Stone, IAEA, INDC(NDS)-0833, 2021). A site's number counts its element's sites in the structure's order.", "Spin–orbit coupling is left out, which can move the gradients at and beside Pt. In our tests it moved some heavy elements' by next to nothing, and Bi's in Bi₂Se₃ by over half."], "caution": "Some of these results are doubtful; see the notes after them.", "values": {"sites": {"Pt1": {"Vzz_1e21_V_per_m2": -13.0, "asymmetry": 0.0, "Vzz_axis": "along c"}, "Pt2": {"Vzz_1e21_V_per_m2": -21.5, "asymmetry": 0.0, "Vzz_axis": "along c"}, "Pt3": {"Vzz_1e21_V_per_m2": -12.2, "asymmetry": 0.0, "Vzz_axis": "along c"}, "Pt4": {"Vzz_1e21_V_per_m2": -13.7, "asymmetry": 0.01, "Vzz_axis": "at right angles to c"}, "Pt5": {"Vzz_1e21_V_per_m2": -15.7, "asymmetry": 0.03, "Vzz_axis": "at right angles to c"}, "Ga1": {"Vzz_1e21_V_per_m2": -0.02}, "Ga2": {"Vzz_1e21_V_per_m2": 0.01}, "Ge": {"Vzz_1e21_V_per_m2": 0.4, "asymmetry": 0.0, "isotope": "73Ge", "quadrupole_coupling_size_MHz": 1.89, "highest_NQR_line_MHz": 0.314}}}, "structure": {"cell": {"a": 3.911, "c": 15.668}, "sites": [["Pt", "1a", 0, 0, 0], ["Pt", "1b", 0, 0, 0.5], ["Pt", "2g", 0, 0, 0.2497], ["Pt", "4i", 0, 0.5, 0.1246], ["Pt", "4i", 0, 0.5, 0.3737], ["Ga", "1c", 0.5, 0.5, 0], ["Ga", "2h", 0.5, 0.5, 0.2464], ["Ge", "1d", 0.5, 0.5, 0.5]], "relaxed_in": "r²SCAN", "starting_structure": "a calculated one from the Alexandria database"}, "ground_state": {"method": "r²SCAN", "program": "dft", "energy_above_hull_meV_per_atom": 27, "magnetic_order": "none"}, "notes_on_the_results": {"notes": ["By Löwdin's projections in the DFT code, Pt2's d orbitals hold 8.99 electrons, and dxy + dx²−y² − (dxz + dyz)/2 − dz² is +0.03, with z along the axis of Vzz; Pt4's d orbitals hold 8.94 electrons, and dxy + dx²−y² − (dxz + dyz)/2 − dz² is +0.06, with z along the axis of Vzz; Pt5's d orbitals hold 8.97 electrons, and dxy + dx²−y² − (dxz + dyz)/2 − dz² is +0.05, with z along the axis of Vzz. These counts move charge from anions to cations, so they compare only between sites with like neighbours, and to about 0.03 electron. A positive imbalance makes Vzz more positive, but uneven p orbitals, which aren't counted, often outweigh it.", "The gradient at Pt1, Pt2, Pt3, Pt4 and Pt5 is what is left of large parts that cancel.", "At Ga1, Ga2 and Ge, a coarser mesh of k-points may change the gradient by up to a quarter, or by 0.04 × 10²¹ V/m² where it is small.", "We haven't compared a gradient at Pt1, Pt2, Pt3, Pt4 and Pt5 with measurement, so the known error doesn't cover it.", "At Ga1 the asymmetry comes out as 0.00, and 69Ga's coupling and highest NQR line as 0.098 and 0.049 MHz. Only Vzz is given as a value, and it shows only that the gradient is near zero, since in a metal so small a one may be mostly the k-mesh's noise.", "At Ga2 the asymmetry comes out as 0.00, and 69Ga's coupling and highest NQR line as 0.054 and 0.027 MHz. Only Vzz is given as a value, and it shows only that the gradient is near zero, since in a metal so small a one may be mostly the k-mesh's noise."]}, "run_times": {"this_property": ["r²SCAN single point with electric field gradients (16 atoms, 768 k-points): 57 s on 4 vCPUs (Intel Xeon).", "r²SCAN single point with electric field gradients on a coarser k-mesh as a check (16 atoms, 392 k-points): 76 s on 4 vCPUs (Intel Xeon).", "r²SCAN single point (16 atoms, 864 k-points): 30 s on 16 vCPUs (Intel Xeon).", "Together these used 17 vCPU-minutes."]}}